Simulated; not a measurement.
{"formula": "YbPdIn2", "space_group": "Cmcm", "property": "electric field gradients and quadrupole couplings", "method": {"name": "r²SCAN", "program": "our DFT code", "known_error": "In our tests on 74 crystals, 83 quadrupole couplings of various elements lay typically 10% from the measured ones, and within 25% four times in five, though small ones can be far off."}, "notes": ["The gradients are for atoms at rest. Vzz is the tensor's principal value of largest size. A coupling is the size of eQVzz/h, for the isotope's tabulated quadrupole moment Q (Stone, IAEA, INDC(NDS)-0833, 2021).", "Spin–orbit coupling is left out, which can move the gradients at and beside Yb and In. In our tests it moved some heavy elements' by next to nothing, and Bi's in Bi₂Se₃ by over half.", "The gradient at Pd is what is left of large parts that cancel. In our repeats of gradients over 0.3 × 10²¹ V/m² that passed our other checks, our DFT code's and VASP's sizes differed by over a quarter at 3 of 36 sites of Pd and 12 of 55 of Pt.", "The remaining notes are on the crystal's structure and ground state.", "r²SCAN binds trivalent Yb too weakly, by about 0.6 eV for each Yb atom beyond its usual error, and divalent YbCl₂ by 0.4, in our tests against measurement. It also puts Yb's filled 4f levels too high, which narrows the gap of a compound of divalent Yb or closes it."], "caution": "Some of these results are doubtful; see the notes after them.", "structure": {"cell": {"a": 4.442, "b": 10.342, "c": 7.767}, "sites": [["Yb", "4c", 0, 0.0681, 0.25], ["Pd", "4c", 0, 0.784, 0.25], ["In", "8f", 0, 0.3576, 0.0519]], "relaxed_in": "r²SCAN", "starting_structure": "a calculated one from the Materials Project"}, "values": {"sites": {"Yb": {"Vzz_1e21_V_per_m2": null}, "Pd": {"Vzz_1e21_V_per_m2": 5.45, "asymmetry": 0.63, "isotope": "105Pd", "quadrupole_coupling_size_MHz": 87.0, "highest_NQR_line_MHz": 24.5}, "In": {"Vzz_1e21_V_per_m2": 7.44, "asymmetry": 0.41, "Vzz_axis": "along b", "isotope": "115In", "quadrupole_coupling_size_MHz": 139, "highest_NQR_line_MHz": 22.8}}}, "ground_state": {"method": "r²SCAN", "program": "our DFT code", "energy_above_hull_meV_per_atom": 0, "magnetic_order": "none"}, "notes_on_the_results": {"notes": ["In 10²¹ V/m², Vzz comes out as +11.7 (asymmetry 0.73) at Yb. That isn't given as a value, since the f shell may be partly filled, and this calculation can't be relied on for which of its orbitals are filled.", "By Löwdin's projections, In's p orbital along the axis of Vzz holds 0.66 electrons, and the two across it 0.75 each on average. These counts move charge from anions to cations, so they compare only between sites with like neighbours, and to about 0.03 electron. In our tests an imbalance of under 0.2 electron followed the gradient poorly.", "At Pd, a coarser mesh of k-points may change the gradient by up to a quarter, or by 0.04 × 10²¹ V/m² where it is small.", "The remaining notes are on the crystal's structure and ground state.", "Learned potentials relaxed some other structures of this formula and put them higher, and DFT didn't calculate them, so one may still be lower.", "Spin–orbit coupling takes the ground state's density of states at the Fermi level from 0.73 to 1.71 per eV per atom. So large a change may come from a sharp peak, and is then unreliable."]}, "run_times": {"this_property": ["Our DFT code, r²SCAN single point with electric field gradients, 2 runs (8 atoms): 22 s (1,024 k-points) and 38 s (2,240 k-points) on 16 vCPUs (AMD EPYC).", "Our DFT code, r²SCAN single point (8 atoms, 540 k-points): 44 s on 4 vCPUs (AMD EPYC).", "Together these used 19 vCPU-minutes."]}}